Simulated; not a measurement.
{"material": "amorphous Si₁O₁.₄₅N₀.₃₆ on InAs", "family": "amorphous insulators on silicon, germanium and other cubic channels", "design": {"channel": "InAs", "host": "Si", "guest": null, "share": 0.5, "nitrogen": 0.2}, "what": "one periodic stack of amorphous Si₁O₁.₄₅N₀.₃₆ and InAs(001), with two interfaces", "formula": "In48As40N26O101Si64", "method": "A stack is periodic, with two abrupt interfaces on InAs(001), and has no native oxide, interlayer, hydrogen or fixed charge. Both of the channel's faces end in In. The insulator has just enough extra anions to take the electrons of the faces' cut bonds. The insulator was melted and quenched between the faces by the learned potential PET-MAD, with every mass set to 25 u, under restraints that keep the channel whole, its back bonds free of anions, the anions apart and the film unpolarised. Then r²SCAN relaxed it for up to about eight steps at one k-point, with the channel's inner planes held, and lined up the two sides by the potentials at their atoms. The insulator's edges are medians over 6 cells of the glass alone, which PET-MAD quenched and r²SCAN relaxed. They are from PBE0 with 1/ε∞ of exact exchange, in one snapshot of PET-MAD's zero-point and 300 K vibrations. The channel's edges are HSE06's at r²SCAN's lattice, with the valence edge raised as spin–orbit coupling raises r²SCAN's. The code is our DFT code, but for the channel's lattice and spin–orbit shift and the glass's ε∞, which are VASP's.", "check_against_measurements": {"summary": "This method failed its check, against internal photoemission from one group on 12 channels and photoemission from seven groups on silicon. Between channels, a change in the insulator's conduction edge over the channel's valence edge was 0.68 eV off (root mean square), where 0.5 was allowed and predicting no change gives 0.70. A change of insulator was 0.69 eV off for electrons, against 0.64, and 0.87 for holes, against 0.92. Without silica, both were about twice as far off as predicting no change. Against internal photoemission, the conduction edges of insulators other than silica lay 0.5 eV too low on silicon, on average, and 0.5 eV too high on germanium. Barriers for holes were 0.7 eV too high on average, and Al₂O₃'s and HfO₂'s on silicon 0.9 to 2.3 eV too high. Nine of the alloy channels weren't compared, SiGe among them. The channel's gap, which the barrier for electrons subtracts, is unchecked, as are the density, the permittivity and the bonds.", "properties": {}}, "caveats": ["The potential feels no long-range field, and it sets where the ions near the interface end up, and so the interface's dipole. Melting eight pairs again in r²SCAN moved their mean barriers by up to 0.7 eV, and the standard errors leave that out.", "A stack has a gap if r²SCAN gives it over 0.3 eV at its one k-point. The others are averaged in, and the mean is unsound if they are the majority.", "By our own rule, a cell is partly crystallised if its cations' strongest Bragg peak is over half a perfect crystal's. Glassy ones have 0.15 to 0.4 of it, and some lie between.", "The hybrid's gaps of these glasses can miss those of real films by about 2 eV either way. Silica's is 9.9 eV against a measured 8.9 (Afanas'ev and Stesmans, 2000)."], "this_stack": {"electron_barrier_ev": 4.005, "hole_barrier_ev": 3.16, "r2scan_gap_at_one_k_point_ev": 0.959}, "mean_of_all_stacks": {"electron_barrier_ev": 4.679, "hole_barrier_ev": 2.483, "percent_with_a_gap": 50.0}, "partly_crystallised": false, "strongest_bragg_peak_of_the_cations": 0.14, "mean_atom_of_the_channel_faces": {"bonds_to_insulator_anions": 2.188, "bonds_to_insulator_cations": 0.188, "bonds_along_the_face": 0.125, "share_with_under_four_bonds": 0.062}, "largest_force_left_ev_angstrom": 0.031, "quench_ps": 13.8, "structure_from_learned_potential": {"lattice_angstrom": [[12.219, 0.0, 0.0], [0.0, 12.219, 0.0], [0.0, 0.0, 33.564]], "sites_fractional": [["In", 0.0685, 0.9158, 0.475], ["In", 0.3043, 0.3125, 0.4483], ["In", 0.0314, 0.5241, 0.4546], ["In", 0.2508, 0.7332, 0.4418], ["In", 0.5462, 0.0758, 0.4588], ["In", 0.7694, 0.2636, 0.4426], ["In", 0.5589, 0.5503, 0.4639], ["In", 0.7752, 0.8249, 0.4514], ["As", 0.1357, 0.385, 0.4078], ["As", 0.3957, 0.1513, 0.4096], ["As", 0.137, 0.8791, 0.4028], ["As", 0.4149, 0.6332, 0.411], ["As", 0.6434, 0.407, 0.4092], ["As", 0.9017, 0.1186, 0.4146], ["As", 0.631, 0.9237, 0.4093], ["As", 0.8911, 0.654, 0.4113], ["In", 0.0051, 0.2507, 0.365], ["In", 0.264, 0.0161, 0.364], ["In", 0.0073, 0.7571, 0.3607], ["In", 0.2653, 0.5118, 0.3647], ["In", 0.5191, 0.2722, 0.3625], ["In", 0.771, 0.0259, 0.3622], ["In", 0.5156, 0.7685, 0.3639], ["In", 0.771, 0.5241, 0.3636], ["As", 0.125, 0.125, 0.3185], ["As", 0.375, 0.375, 0.3185], ["As", 0.125, 0.625, 0.3185], ["As", 0.375, 0.875, 0.3185], ["As", 0.625, 0.125, 0.3185], ["As", 0.875, 0.375, 0.3185], ["As", 0.625, 0.625, 0.3185], ["As", 0.875, 0.875, 0.3185], ["In", 0.0, 0.0, 0.273], ["In", 0.25, 0.25, 0.273], ["In", 0.0, 0.5, 0.273], ["In", 0.25, 0.75, 0.273], ["In", 0.5, 0.0, 0.273], ["In", 0.75, 0.25, 0.273], ["In", 0.5, 0.5, 0.273], ["In", 0.75, 0.75, 0.273], ["As", 0.125, 0.375, 0.2275], ["As", 0.375, 0.125, 0.2275], ["As", 0.125, 0.875, 0.2275], ["As", 0.375, 0.625, 0.2275], ["As", 0.625, 0.375, 0.2275], ["As", 0.875, 0.125, 0.2275], ["As", 0.625, 0.875, 0.2275], ["As", 0.875, 0.625, 0.2275], ["In", 0.0, 0.25, 0.182], ["In", 0.25, 0.0, 0.182], ["In", 0.0, 0.75, 0.182], ["In", 0.25, 0.5, 0.182], ["In", 0.5, 0.25, 0.182], ["In", 0.75, 0.0, 0.182], ["In", 0.5, 0.75, 0.182], ["In", 0.75, 0.5, 0.182], ["As", 0.125, 0.125, 0.1365], ["As", 0.375, 0.375, 0.1365], ["As", 0.125, 0.625, 0.1365], ["As", 0.375, 0.875, 0.1365], ["As", 0.625, 0.125, 0.1365], ["As", 0.875, 0.375, 0.1365], ["As", 0.625, 0.625, 0.1365], ["As", 0.875, 0.875, 0.1365], ["In", 0.9993, 0.0019, 0.0917], ["In", 0.2464, 0.2522, 0.0896], ["In", 0.0007, 0.4974, 0.0922], ["In", 0.2434, 0.7564, 0.0916], ["In", 0.4867, 0.0111, 0.0909], ["In", 0.7512, 0.2481, 0.0902], ["In", 0.5081, 0.4957, 0.0922], ["In", 0.7407, 0.7513, 0.0919], ["As", 0.1199, 0.3751, 0.0424], ["As", 0.3553, 0.1226, 0.0399], ["As", 0.1074, 0.8693, 0.0451], ["As", 0.3842, 0.6333, 0.0523], ["As", 0.6167, 0.3632, 0.0456], ["As", 0.8795, 0.1236, 0.0438], ["As", 0.6082, 0.8793, 0.0475], ["As", 0.8641, 0.615, 0.0517], ["In", 0.0103, 0.2347, 0.9938], ["In", 0.212, 0.0006, 0.9957], ["In", 0.9533, 0.7577, 0.0051], ["In", 0.2509, 0.5194, 0.0092], ["In", 0.4943, 0.2429, 0.9975], ["In", 0.7549, 0.9822, 0.0058], ["In", 0.4455, 0.7944, 0.0052], ["In", 0.7669, 0.4714, 0.0065], ["O", 0.212, 0.4503, 0.5386], ["O", 0.1208, 0.9786, 0.8783], ["O", 0.256, 0.3767, 0.7493], ["Si", 0.0426, 0.1337, 0.5196], ["O", 0.4874, 0.0797, 0.5898], ["Si", 0.8242, 0.562, 0.7849], ["Si", 0.4658, 0.3661, 0.8249], ["N", 0.1574, 0.9739, 0.7898], ["O", 0.9072, 0.2786, 0.7216], ["O", 0.4026, 0.4761, 0.9035], ["O", 0.3408, 0.6687, 0.9314], ["Si", 0.9483, 0.8352, 0.7112], ["Si", 0.3676, 0.9544, 0.9255], ["N", 0.6432, 0.1411, 0.9045], ["O", 0.0087, 0.6171, 0.8846], ["N", 0.8651, 0.5788, 0.4993], ["Si", 0.6301, 0.5626, 0.8354], ["N", 0.6266, 0.567, 0.5252], ["O", 0.3429, 0.2766, 0.5158], ["Si", 0.8858, 0.3367, 0.9299], ["O", 0.0949, 0.5688, 0.8181], ["O", 0.2875, 0.0196, 0.6065], ["Si", 0.1406, 0.636, 0.781], ["O", 0.4386, 0.8297, 0.6951], ["Si", 0.7387, 0.9409, 0.5471], ["O", 0.7302, 0.0316, 0.7722], ["Si", 0.8372, 0.7787, 0.5937], ["Si", 0.5717, 0.5915, 0.6518], ["O", 0.6538, 0.2112, 0.488], ["O", 0.4777, 0.0105, 0.9408], ["Si", 0.1773, 0.1024, 0.7683], ["O", 0.9589, 0.8349, 0.591], ["O", 0.5166, 0.3005, 0.8617], ["O", 0.6813, 0.9508, 0.9471], ["Si", 0.9741, 0.1671, 0.7158], ["Si", 0.7393, 0.6422, 0.5155], ["O", 0.7724, 0.3767, 0.5025], ["Si", 0.0108, 0.7072, 0.9202], ["Si", 0.3082, 0.0574, 0.6875], ["N", 0.3212, 0.8621, 0.9627], ["Si", 0.8774, 0.4503, 0.52], ["O", 0.2732, 0.5598, 0.609], ["O", 0.7468, 0.8727, 0.59], ["Si", 0.431, 0.3811, 0.5217], ["Si", 0.9838, 0.5071, 0.5888], ["O", 0.2718, 0.0458, 0.9262], ["O", 0.7426, 0.5993, 0.7477], ["O", 0.0605, 0.9043, 0.7191], ["O", 0.685, 0.7019, 0.4766], ["Si", 0.7492, 0.5117, 0.7103], ["O", 0.9195, 0.1893, 0.5206], ["O", 0.2701, 0.9368, 0.6744], ["O", 0.6999, 0.5425, 0.9578], ["Si", 0.1432, 0.8683, 0.7547], ["O", 0.7898, 0.0554, 0.5613], ["O", 0.0218, 0.3283, 0.9355], ["N", 0.3826, 0.141, 0.663], ["Si", 0.2651, 0.197, 0.5449], ["N", 0.4122, 0.4989, 0.5504], ["N", 0.108, 0.562, 0.7401], ["O", 0.9841, 0.8902, 0.8294], ["O", 0.2303, 0.1992, 0.7946], ["O", 0.0229, 0.6056, 0.559], ["Si", 0.9613, 0.1095, 0.6331], ["Si", 0.3119, 0.5862, 0.6539], ["O", 0.276, 0.7114, 0.6664], ["O", 0.9981, 0.5633, 0.6317], ["O", 0.5324, 0.4818, 0.8192], ["O", 0.8588, 0.8892, 0.6824], ["O", 0.7961, 0.2492, 0.7859], ["O", 0.8668, 0.4643, 0.5695], ["O", 0.8511, 0.221, 0.9096], ["Si", 0.5674, 0.266, 0.9047], ["Si", 0.8933, 0.7993, 0.8013], ["O", 0.2579, 0.0671, 0.5341], ["Si", 0.4932, 0.0051, 0.549], ["Si", 0.5436, 0.7656, 0.7129], ["O", 0.2542, 0.8201, 0.7359], ["O", 0.26, 0.4971, 0.6839], ["O", 0.362, 0.4205, 0.9803], ["Si", 0.8316, 0.3388, 0.754], ["O", 0.1712, 0.6043, 0.4644], ["O", 0.8568, 0.3392, 0.9776], ["O", 0.9216, 0.7984, 0.9078], ["Si", 0.9442, 0.6741, 0.5284], ["O", 0.2365, 0.3512, 0.9228], ["O", 0.2303, 0.8358, 0.4935], ["O", 0.6539, 0.3597, 0.9172], ["O", 0.2701, 0.6589, 0.7891], ["O", 0.0867, 0.7614, 0.7771], ["O", 0.6484, 0.554, 0.8827], ["O", 0.2443, 0.6659, 0.5433], ["O", 0.0226, 0.1654, 0.6708], ["Si", 0.7433, 0.1355, 0.802], ["N", 0.7928, 0.8565, 0.8289], ["O", 0.3213, 0.2194, 0.5879], ["Si", 0.147, 0.0831, 0.91], ["Si", 0.5526, 0.5056, 0.5609], ["Si", 0.3068, 0.306, 0.7862], ["N", 0.6196, 0.7028, 0.824], ["N", 0.8194, 0.0939, 0.8409], ["Si", 0.6029, 0.0556, 0.9434], ["Si", 0.4599, 0.9288, 0.84], ["N", 0.1335, 0.237, 0.5356], ["O", 0.2061, 0.6774, 0.9911], ["Si", 0.1005, 0.3746, 0.5397], ["O", 0.8899, 0.8295, 0.7547], ["Si", 0.5411, 0.7626, 0.7856], ["N", 0.17, 0.8705, 0.5677], ["O", 0.0785, 0.4068, 0.8688], ["Si", 0.0961, 0.5366, 0.8645], ["Si", 0.7827, 0.118, 0.8914], ["O", 0.2125, 0.8129, 0.8395], ["Si", 0.5028, 0.1398, 0.7927], ["O", 0.397, 0.911, 0.5526], ["Si", 0.6736, 0.299, 0.5247], ["O", 0.8848, 0.0699, 0.7207], ["Si", 0.2827, 0.5477, 0.5605], ["N", 0.8826, 0.5349, 0.6943], ["Si", 0.8621, 0.962, 0.8518], ["O", 0.443, 0.5729, 0.6602], ["Si", 0.1234, 0.3144, 0.9003], ["Si", 0.1269, 0.9167, 0.8365], ["O", 0.9879, 0.647, 0.9614], ["O", 0.0612, 0.4011, 0.5856], ["O", 0.3879, 0.9105, 0.8805], ["Si", 0.6324, 0.9877, 0.7434], ["Si", 0.3081, 0.8191, 0.6918], ["O", 0.5895, 0.9099, 0.8491], ["N", 0.126, 0.1905, 0.8831], ["O", 0.6079, 0.9452, 0.541], ["Si", 0.846, 0.1721, 0.5609], ["Si", 0.0476, 0.9307, 0.5817], ["O", 0.715, 0.7936, 0.8994], ["O", 0.507, 0.6787, 0.7488], ["Si", 0.7091, 0.4805, 0.9163], ["Si", 0.9878, 0.4887, 0.7266], ["Si", 0.3641, 0.3762, 0.9348], ["O", 0.7293, 0.3901, 0.7293], ["O", 0.5279, 0.0689, 0.7518], ["O", 0.8382, 0.4435, 0.9073], ["Si", 0.1688, 0.7696, 0.53], ["Si", 0.8102, 0.8663, 0.9277], ["O", 0.6194, 0.1665, 0.8137], ["O", 0.0959, 0.0883, 0.9578], ["O", 0.0233, 0.0198, 0.5462], ["O", 0.681, 0.0064, 0.6983], ["Si", 0.3364, 0.5871, 0.8934], ["N", 0.0349, 0.7681, 0.5114], ["O", 0.3774, 0.6596, 0.8558], ["N", 0.458, 0.2711, 0.9362], ["O", 0.3316, 0.3914, 0.8236], ["N", 0.8438, 0.8599, 0.9772], ["O", 0.798, 0.9061, 0.5061], ["O", 0.934, 0.1911, 0.5966], ["O", 0.0704, 0.3966, 0.7056], ["O", 0.4318, 0.4135, 0.4743], ["O", 0.1364, 0.766, 0.9235], ["Si", 0.6786, 0.8083, 0.8536], ["N", 0.004, 0.4117, 0.5058], ["Si", 0.2773, 0.9599, 0.564], ["O", 0.7437, 0.2558, 0.5624], ["O", 0.8318, 0.698, 0.6327], ["O", 0.4709, 0.0812, 0.5111], ["Si", 0.1852, 0.4553, 0.7199], ["O", 0.4393, 0.0508, 0.822], ["N", 0.6029, 0.8508, 0.7493], ["O", 0.8917, 0.6666, 0.8026], ["Si", 0.2421, 0.7412, 0.9517], ["N", 0.9069, 0.4549, 0.7679], ["O", 0.8375, 0.0728, 0.6459], ["O", 0.066, 0.1506, 0.7494], ["O", 0.5852, 0.5592, 0.6044], ["N", 0.84, 0.9877, 0.9009], ["Si", 0.3193, 0.74, 0.8234], ["O", 0.2105, 0.5619, 0.8857], ["O", 0.0419, 0.0091, 0.621], ["O", 0.9836, 0.7243, 0.6882], ["O", 0.077, 0.0844, 0.4772], ["Si", 0.8092, 0.0114, 0.687], ["Si", 0.9202, 0.6338, 0.6609], ["O", 0.6157, 0.1188, 0.9858], ["N", 0.8208, 0.7079, 0.5506], ["O", 0.744, 0.5118, 0.8178], ["N", 0.4437, 0.2661, 0.7866], ["O", 0.5992, 0.7111, 0.6732], ["N", 0.4253, 0.823, 0.8077], ["O", 0.66, 0.5166, 0.6751], ["Si", 0.3765, 0.1181, 0.6142], ["O", 0.2627, 0.0817, 0.7312], ["N", 0.56, 0.3642, 0.5425]]}, "structure_after_r2scan": {"lattice_angstrom": [[12.219, 0.0, 0.0], [0.0, 12.219, 0.0], [0.0, 0.0, 33.564]], "sites_fractional": [["In", 0.0597, 0.8863, 0.4763], ["In", 0.2953, 0.2976, 0.4463], ["In", 0.0294, 0.5066, 0.4559], ["In", 0.2474, 0.7161, 0.4415], ["In", 0.5399, 0.0593, 0.4595], ["In", 0.7642, 0.2526, 0.4409], ["In", 0.5499, 0.532, 0.4643], ["In", 0.7697, 0.8003, 0.4516], ["As", 0.1305, 0.3739, 0.4057], ["As", 0.3922, 0.1378, 0.4097], ["As", 0.1349, 0.8664, 0.4038], ["As", 0.4134, 0.6222, 0.4106], ["As", 0.6384, 0.3974, 0.4089], ["As", 0.8995, 0.1104, 0.4148], ["As", 0.6294, 0.9104, 0.4105], ["As", 0.8919, 0.6424, 0.4122], ["In", 0.9975, 0.2433, 0.3644], ["In", 0.2577, 0.009, 0.3651], ["In", 0.0021, 0.752, 0.3609], ["In", 0.261, 0.5073, 0.3653], ["In", 0.5132, 0.2646, 0.3631], ["In", 0.7657, 0.0191, 0.3633], ["In", 0.5125, 0.7641, 0.3648], ["In", 0.7667, 0.5187, 0.3643], ["As", 0.125, 0.125, 0.3185], ["As", 0.375, 0.375, 0.3185], ["As", 0.125, 0.625, 0.3185], ["As", 0.375, 0.875, 0.3185], ["As", 0.625, 0.125, 0.3185], ["As", 0.875, 0.375, 0.3185], ["As", 0.625, 0.625, 0.3185], ["As", 0.875, 0.875, 0.3185], ["In", 0.0, 0.0, 0.273], ["In", 0.25, 0.25, 0.273], ["In", 0.0, 0.5, 0.273], ["In", 0.25, 0.75, 0.273], ["In", 0.5, 0.0, 0.273], ["In", 0.75, 0.25, 0.273], ["In", 0.5, 0.5, 0.273], ["In", 0.75, 0.75, 0.273], ["As", 0.125, 0.375, 0.2275], ["As", 0.375, 0.125, 0.2275], ["As", 0.125, 0.875, 0.2275], ["As", 0.375, 0.625, 0.2275], ["As", 0.625, 0.375, 0.2275], ["As", 0.875, 0.125, 0.2275], ["As", 0.625, 0.875, 0.2275], ["As", 0.875, 0.625, 0.2275], ["In", 0.0, 0.25, 0.182], ["In", 0.25, 0.0, 0.182], ["In", 0.0, 0.75, 0.182], ["In", 0.25, 0.5, 0.182], ["In", 0.5, 0.25, 0.182], ["In", 0.75, 0.0, 0.182], ["In", 0.5, 0.75, 0.182], ["In", 0.75, 0.5, 0.182], ["As", 0.125, 0.125, 0.1365], ["As", 0.375, 0.375, 0.1365], ["As", 0.125, 0.625, 0.1365], ["As", 0.375, 0.875, 0.1365], ["As", 0.625, 0.125, 0.1365], ["As", 0.875, 0.375, 0.1365], ["As", 0.625, 0.625, 0.1365], ["As", 0.875, 0.875, 0.1365], ["In", 0.002, 0.999, 0.0912], ["In", 0.2494, 0.2471, 0.0892], ["In", 0.9993, 0.4995, 0.093], ["In", 0.2482, 0.7509, 0.0913], ["In", 0.4861, 0.0096, 0.0904], ["In", 0.7512, 0.246, 0.09], ["In", 0.5105, 0.4924, 0.0918], ["In", 0.7404, 0.7503, 0.0915], ["As", 0.1218, 0.3787, 0.0451], ["As", 0.3481, 0.1094, 0.0391], ["As", 0.1035, 0.8556, 0.0465], ["As", 0.3879, 0.6289, 0.0503], ["As", 0.6117, 0.3539, 0.0444], ["As", 0.8745, 0.115, 0.0437], ["As", 0.6023, 0.8718, 0.0476], ["As", 0.8573, 0.6077, 0.0515], ["In", 0.9906, 0.257, 0.0025], ["In", 0.205, 0.9764, 0.9946], ["In", 0.9535, 0.7441, 0.004], ["In", 0.2542, 0.5129, 0.0081], ["In", 0.4906, 0.2246, 0.9972], ["In", 0.7519, 0.9681, 0.0052], ["In", 0.4427, 0.7894, 0.0016], ["In", 0.7574, 0.4674, 0.0053], ["O", 0.2045, 0.421, 0.5373], ["O", 0.1161, 0.951, 0.8737], ["O", 0.2472, 0.3416, 0.7489], ["Si", 0.0347, 0.1047, 0.5194], ["O", 0.4802, 0.0467, 0.591], ["Si", 0.8151, 0.5297, 0.7843], ["Si", 0.4564, 0.3357, 0.8238], ["N", 0.1474, 0.9394, 0.7872], ["O", 0.894, 0.2448, 0.7218], ["O", 0.3898, 0.4514, 0.9042], ["O", 0.329, 0.6476, 0.9309], ["Si", 0.9368, 0.8007, 0.7107], ["Si", 0.3621, 0.9349, 0.922], ["N", 0.6344, 0.1161, 0.9037], ["O", 0.9967, 0.5919, 0.8848], ["N", 0.8578, 0.5507, 0.4989], ["Si", 0.6193, 0.531, 0.8337], ["N", 0.6174, 0.5429, 0.5252], ["O", 0.3359, 0.2502, 0.5133], ["Si", 0.8753, 0.311, 0.9298], ["O", 0.0865, 0.5403, 0.8191], ["O", 0.2763, 0.9933, 0.6042], ["Si", 0.1317, 0.6024, 0.7806], ["O", 0.4301, 0.7962, 0.6943], ["Si", 0.7314, 0.9109, 0.5478], ["O", 0.7207, 0.9999, 0.7719], ["Si", 0.8295, 0.7481, 0.5939], ["Si", 0.5622, 0.5582, 0.6514], ["O", 0.6468, 0.1897, 0.4851], ["O", 0.471, 0.985, 0.9417], ["Si", 0.1667, 0.0685, 0.7666], ["O", 0.9514, 0.8042, 0.5907], ["O", 0.5116, 0.2775, 0.8614], ["O", 0.6742, 0.928, 0.9472], ["Si", 0.9629, 0.1348, 0.7157], ["Si", 0.7319, 0.6147, 0.5152], ["O", 0.766, 0.3501, 0.5018], ["Si", 0.9997, 0.6824, 0.9202], ["Si", 0.2955, 0.0247, 0.6852], ["N", 0.3096, 0.8473, 0.9597], ["Si", 0.8719, 0.4222, 0.519], ["O", 0.2633, 0.5246, 0.6086], ["O", 0.7393, 0.8426, 0.5906], ["Si", 0.4236, 0.3546, 0.52], ["Si", 0.9766, 0.4745, 0.5884], ["O", 0.2793, 0.0329, 0.9136], ["O", 0.7348, 0.5678, 0.7469], ["O", 0.0501, 0.8692, 0.7172], ["O", 0.68, 0.6756, 0.4759], ["Si", 0.7393, 0.4782, 0.7101], ["O", 0.912, 0.1609, 0.521], ["O", 0.263, 0.9023, 0.6718], ["O", 0.6951, 0.5258, 0.9544], ["Si", 0.1332, 0.8339, 0.7526], ["O", 0.7824, 0.0257, 0.5616], ["O", 0.0106, 0.3025, 0.9378], ["N", 0.3677, 0.1122, 0.6616], ["Si", 0.26, 0.1677, 0.5424], ["N", 0.4042, 0.4702, 0.5498], ["N", 0.0982, 0.5257, 0.7405], ["O", 0.9766, 0.8562, 0.8285], ["O", 0.2233, 0.1627, 0.7933], ["O", 0.0141, 0.5753, 0.5595], ["Si", 0.9507, 0.0793, 0.6329], ["Si", 0.3026, 0.551, 0.6535], ["O", 0.2678, 0.6769, 0.6652], ["O", 0.9894, 0.5285, 0.6317], ["O", 0.5207, 0.4522, 0.8167], ["O", 0.8472, 0.8548, 0.6818], ["O", 0.7823, 0.2186, 0.7862], ["O", 0.8603, 0.432, 0.5685], ["O", 0.8406, 0.1938, 0.9108], ["Si", 0.5586, 0.2418, 0.9047], ["Si", 0.8849, 0.7671, 0.8011], ["O", 0.2516, 0.0376, 0.5314], ["Si", 0.4872, 0.9761, 0.5495], ["Si", 0.5351, 0.7328, 0.7122], ["O", 0.2446, 0.7869, 0.7339], ["O", 0.2498, 0.4634, 0.6838], ["O", 0.3527, 0.399, 0.9805], ["Si", 0.82, 0.3065, 0.7542], ["O", 0.1751, 0.5798, 0.462], ["O", 0.8434, 0.3281, 0.9774], ["O", 0.9073, 0.7709, 0.9089], ["Si", 0.9362, 0.6444, 0.5288], ["O", 0.2252, 0.3231, 0.9245], ["O", 0.223, 0.8095, 0.4946], ["O", 0.6449, 0.3337, 0.9198], ["O", 0.2617, 0.625, 0.7877], ["O", 0.0778, 0.7276, 0.7756], ["O", 0.6355, 0.5209, 0.881], ["O", 0.2368, 0.6363, 0.5437], ["O", 0.0114, 0.135, 0.6707], ["Si", 0.7325, 0.1035, 0.8018], ["N", 0.786, 0.8247, 0.8294], ["O", 0.3177, 0.1904, 0.5851], ["Si", 0.1457, 0.0528, 0.9058], ["Si", 0.5445, 0.4773, 0.5601], ["Si", 0.2978, 0.2714, 0.7859], ["N", 0.6112, 0.6717, 0.8233], ["N", 0.8107, 0.0641, 0.8405], ["Si", 0.5954, 0.0325, 0.9429], ["Si", 0.4521, 0.8954, 0.8383], ["N", 0.127, 0.2069, 0.5347], ["O", 0.1976, 0.6676, 0.9911], ["Si", 0.0937, 0.3444, 0.5387], ["O", 0.88, 0.7974, 0.7545], ["Si", 0.5333, 0.7308, 0.7847], ["N", 0.162, 0.8415, 0.5675], ["O", 0.0661, 0.3809, 0.8713], ["Si", 0.0846, 0.5099, 0.8656], ["Si", 0.7747, 0.0908, 0.891], ["O", 0.2048, 0.7802, 0.8378], ["Si", 0.4931, 0.1061, 0.7926], ["O", 0.3896, 0.8828, 0.5516], ["Si", 0.6662, 0.2726, 0.5233], ["O", 0.876, 0.0353, 0.7201], ["Si", 0.2747, 0.517, 0.5602], ["N", 0.8728, 0.4984, 0.6936], ["Si", 0.8532, 0.9319, 0.8518], ["O", 0.4337, 0.5382, 0.6596], ["Si", 0.1121, 0.2859, 0.9018], ["Si", 0.1189, 0.8833, 0.8338], ["O", 0.9807, 0.624, 0.9622], ["O", 0.0548, 0.3694, 0.5847], ["O", 0.3898, 0.8739, 0.8803], ["Si", 0.6233, 0.9556, 0.743], ["Si", 0.3001, 0.7853, 0.6901], ["O", 0.583, 0.8798, 0.8451], ["N", 0.1107, 0.1645, 0.8831], ["O", 0.6008, 0.9143, 0.5413], ["Si", 0.8368, 0.1432, 0.5606], ["Si", 0.0397, 0.9009, 0.5818], ["O", 0.7012, 0.7693, 0.8997], ["O", 0.4996, 0.6457, 0.748], ["Si", 0.7005, 0.4538, 0.9149], ["Si", 0.9781, 0.4531, 0.7263], ["Si", 0.3529, 0.3514, 0.9353], ["O", 0.7175, 0.358, 0.7298], ["O", 0.5183, 0.0358, 0.7516], ["O", 0.8283, 0.4146, 0.905], ["Si", 0.1616, 0.7397, 0.5303], ["Si", 0.7977, 0.8425, 0.9283], ["O", 0.6085, 0.1318, 0.8142], ["O", 0.1003, 0.0322, 0.9516], ["O", 0.016, 0.9898, 0.5459], ["O", 0.6713, 0.9747, 0.698], ["Si", 0.3243, 0.5623, 0.8937], ["N", 0.0288, 0.7353, 0.5108], ["O", 0.3666, 0.6281, 0.855], ["N", 0.4488, 0.2478, 0.9362], ["O", 0.3215, 0.3576, 0.8232], ["N", 0.8349, 0.8396, 0.9779], ["O", 0.7924, 0.8765, 0.5071], ["O", 0.9227, 0.1624, 0.597], ["O", 0.0609, 0.3613, 0.7054], ["O", 0.4245, 0.3927, 0.4731], ["O", 0.1242, 0.7433, 0.9222], ["Si", 0.6698, 0.7781, 0.853], ["N", 0.9988, 0.3849, 0.5046], ["Si", 0.269, 0.9314, 0.562], ["O", 0.7334, 0.2255, 0.5609], ["O", 0.8237, 0.6649, 0.6322], ["O", 0.468, 0.0577, 0.5128], ["Si", 0.1755, 0.4202, 0.7198], ["O", 0.4273, 0.0178, 0.8212], ["N", 0.5944, 0.8185, 0.7482], ["O", 0.8822, 0.6343, 0.8021], ["Si", 0.2318, 0.7249, 0.9501], ["N", 0.8968, 0.4216, 0.7677], ["O", 0.8277, 0.0397, 0.6456], ["O", 0.0548, 0.1195, 0.7493], ["O", 0.5771, 0.5275, 0.6041], ["N", 0.8308, 0.9604, 0.9006], ["Si", 0.3108, 0.7071, 0.8217], ["O", 0.198, 0.5367, 0.8874], ["O", 0.0323, 0.9798, 0.6208], ["O", 0.9719, 0.6884, 0.6885], ["O", 0.0663, 0.0547, 0.4769], ["Si", 0.7994, 0.9777, 0.6865], ["Si", 0.9101, 0.5983, 0.6606], ["O", 0.61, 0.0984, 0.9849], ["N", 0.8131, 0.6788, 0.5506], ["O", 0.7332, 0.4791, 0.8167], ["N", 0.435, 0.2329, 0.7866], ["O", 0.5897, 0.6782, 0.6723], ["N", 0.4165, 0.7901, 0.8062], ["O", 0.6497, 0.4835, 0.675], ["Si", 0.3672, 0.0895, 0.6129], ["O", 0.2475, 0.0463, 0.7285], ["N", 0.5527, 0.3379, 0.5407]]}, "definitions": "The barrier for holes is the channel's valence edge less the insulator's, and that for electrons is the insulator's conduction edge less the channel's. By our own rule, the glass's valence edge passes over one filled level for every 20 anions, which in oxides usually puts it 0.2 to 0.7 eV under the highest, and with nitrogen can put it further. Its conduction edge passes over up to as many empty levels that are spread over fewer than ten atoms.", "run_times": ["r²SCAN and HSE06 on the channel's crystal in our DFT code (8 atoms): 52 s on 16 vCPUs (AMD EPYC).", "melt, quench and vibrations of the glass with PET-MAD, 6 runs (121 atoms): 1,526 to 1,768 s each on 4 vCPUs (Intel Xeon).", "r²SCAN relaxation of the glass in our DFT code, 6 runs (121 atoms): 119 to 493 s each on 16 vCPUs (AMD EPYC, Intel Xeon).", "levels of the glass in our DFT code, once with HSE06 and twice with dielectric-dependent PBE0, 6 runs (121 atoms): 172 to 542 s each on 16 vCPUs (AMD EPYC, Intel Xeon).", "melt and quench of the insulator on the channel with PET-MAD, 10 runs (279 atoms): 691 to 1,629 s each on 16 vCPUs (AMD EPYC, Intel Xeon).", "r²SCAN relaxation of the stack in our DFT code, 10 runs (279 atoms): 286 to 917 s each on 16 vCPUs (AMD EPYC, Intel Xeon)."]}